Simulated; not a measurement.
{"material": "amorphous SiO₂/largely crystalline HfO₂ with an oxide layer of 75% Li and 25% Na", "family": "dipole layers between amorphous silica and largely crystalline hafnia", "design": {"dopant": "Li", "codopant": "Na", "share": 25}, "added_cations_1e14_per_cm2": {"Li": 5.44, "Na": 1.81}, "method": "Learned potentials made this structure. NEP89 quenched the two films, and PET-MAD relaxed them, and then, with every mass set to 25 u, melted the middle of the stack at 5000 K, held it at 3200 K for 4.5 ps, cooled it to 1400 K in 9 ps and then to 100 K, and relaxed it. r²SCAN at 500 eV (PAW, Γ point, dipole correction) then relaxed it for up to 12 steps, towards 0.12 eV/Å. Atoms tagged 0 stayed where the potentials put them, and those tagged 2 moved as one body. The undoped stacks' and crystalline oxides' values were calculated beforehand in the DFT code, with the same PAW files. A threshold shift is the vacuum step of a blank, which is the same stack with a layer of HfO₂, less this stack's.", "check_against_measurements": "This method missed its check: for six elements, differences between mean shifts were 0.32 V off, where 0.25 was allowed and predicting no change gives 0.44. That supports a large change's direction, and not its size. The other quantities are unchecked. No measured shift was compared for Li. No measured shift was compared for Na.", "limits": "There is no silicon channel, gate metal or fixed charge, and the layer was put at the interface by hand. The potentials have no explicit long-range electrostatics. PET-MAD's energies favour large dipoles more than r²SCAN's do, so it probably exaggerates differences between layers. The slab's free faces can set its gap. The melt's height is fixed by an assumed volume for each oxide, which the added thickness mostly repeats.", "note": "This is one small glass. Its step scatters from glass to glass by 0.6 to 1.2 V, depending on the layer, so only the mean of many is a prediction. A state's shares are as the DFT code divides it among the atoms, and another division would give other shares.", "zero_of_the_shifts": "The blank only adds HfO₂ to HfO₂, which should shift nothing, yet its vacuum step lies 0.26 ± 0.05 V from that of the stack with no layer, for an unknown cause. So the zero of these shifts is unsure by about that much, and those from the blank were mostly more negative than the measured ones.", "threshold_shift_of_all_cells_V": {"mean": -1.028, "standard_error": 0.078, "cells": 127, "mean_from_the_stack_with_no_layer": -0.762}, "r2SCAN": {"vacuum_step_hafnia_less_silica_eV": 0.03, "slab_gap_eV": 3.925, "highest_filled_state_shares": {"O": 0.91, "Si": 0.0, "Hf": 0.06, "Li": 0.02, "Na": 0.0}, "lowest_empty_state_shares": {"O": 0.7, "Si": 0.26, "Hf": 0.0, "Li": 0.02, "Na": 0.02}, "threshold_shift_V": -1.413, "largest_force_left_eV_per_angstrom": 0.098, "dopants": {"Li": {"effective_coordination_number": 3.21, "oxygen_bond_angstrom": 1.925, "share_of_its_oxygens_on_Si": 0.85, "share_of_its_oxygens_on_Hf": 0.15}, "Na": {"effective_coordination_number": 3.87, "oxygen_bond_angstrom": 2.411, "share_of_its_oxygens_on_Si": 0.78, "share_of_its_oxygens_on_Hf": 0.44}}, "Si_O_Si_bridges": 43, "oxygens_on_one_Si": 10, "O_O_bonds": 0}, "structure_from_the_learned_potentials": {"cell_angstrom": [10.5, 10.5, 28.0], "elements": "O O O O O O O O Si O Si O O O Si O Si O O Si O Si O O Si Si Si O O O Si O O O Si O Si O O O Si O O O O O O O O Si Si Si Si O Si O O O O Si O O Si O Si O Si O O O Si Si Hf O O Hf Hf O O O O Hf O O O O O Hf O Hf O O O O Hf O O Hf O Hf O Hf O O O O O O Hf O O O O Hf Hf Hf O Hf O O Hf O O O Hf O Hf O O O Hf Hf O O Hf O Hf O O O Hf O Hf O Li Li O O Na O Li Li O Na Li Li", "tags": "001010101101101100101000000111100101010101101000101000101111001110101011212122221212212111121121211212122211222212112122112122122122112111121211111111111111", "positions_angstrom": [[5.346, 7.885, 5.808], [6.791, 5.822, 6.209], [5.872, 0.281, 10.23], [0.037, 2.566, 7.024], [8.446, 6.055, 12.923], [3.437, 4.273, 8.443], [5.834, 5.937, 12.12], [1.665, 0.792, 6.056], [3.482, 9.158, 11.491], [5.602, 1.769, 12.33], [1.586, 2.216, 6.818], [7.504, 5.106, 10.419], [10.147, 7.53, 11.458], [2.336, 8.826, 7.554], [7.396, 0.689, 9.853], [0.541, 9.711, 10.149], [7.77, 0.373, 6.656], [4.191, 5.452, 6.184], [7.588, 2.076, 10.715], [1.474, 7.513, 8.031], [4.361, 0.109, 15.011], [8.383, 5.905, 6.478], [7.542, 0.557, 8.252], [5.347, 9.317, 8.004], [9.937, 8.491, 6.268], [5.214, 8.133, 9.119], [2.143, 9.734, 6.193], [1.824, 3.437, 10.313], [4.403, 8.826, 12.764], [3.946, 8.451, 10.105], [10.107, 0.315, 10.875], [5.153, 6.782, 8.203], [8.458, 3.424, 8.343], [4.482, 7.907, 15.232], [2.932, 2.97, 9.258], [3.516, 0.287, 11.372], [5.375, 6.476, 6.606], [8.818, 9.518, 14.276], [8.534, 5.994, 8.103], [2.049, 8.57, 11.88], [9.028, 3.075, 6.845], [8.2, 1.44, 13.329], [9.996, 4.584, 9.908], [8.937, 9.77, 6.357], [0.012, 3.743, 12.28], [9.098, 7.178, 5.731], [3.725, 9.862, 5.752], [1.899, 6.135, 7.251], [8.586, 10.268, 10.485], [8.52, 4.809, 9.213], [7.485, 9.328, 15.188], [2.922, 4.879, 7.012], [5.168, 9.394, 6.376], [10.449, 7.977, 7.722], [9.45, 0.464, 13.835], [0.84, 8.941, 5.489], [6.431, 7.874, 10.098], [10.333, 1.82, 10.348], [10.331, 0.224, 12.484], [4.781, 9.187, 14.325], [6.382, 10.398, 5.943], [2.355, 1.893, 8.204], [0.891, 8.229, 10.806], [4.235, 2.405, 10.056], [7.183, 2.224, 12.307], [8.192, 1.866, 6.148], [4.787, 1.222, 11.012], [2.261, 3.598, 6.22], [1.532, 7.302, 9.611], [8.988, 4.465, 5.993], [0.259, 3.37, 10.776], [7.268, 5.296, 12.167], [3.835, 2.364, 22.086], [7.219, 0.048, 16.242], [2.546, 4.117, 22.456], [5.365, 7.336, 16.923], [1.17, 4.116, 20.986], [0.047, 9.366, 20.69], [7.827, 5.859, 20.496], [7.822, 9.361, 20.495], [1.116, 2.392, 16.919], [3.832, 9.364, 22.087], [3.88, 4.043, 18.742], [5.3, 5.865, 20.688], [4.986, 7.614, 22.507], [6.565, 4.1, 18.904], [2.573, 9.364, 20.504], [5.21, 4.072, 17.271], [4.027, 7.465, 18.529], [0.104, 4.322, 16.999], [3.93, 2.53, 16.616], [7.791, 7.613, 22.448], [6.599, 0.606, 18.81], [5.082, 9.343, 17.432], [1.169, 7.617, 20.988], [6.629, 5.613, 16.857], [2.541, 0.614, 22.458], [3.036, 9.275, 18.428], [1.496, 5.822, 16.785], [3.837, 5.864, 22.084], [9.712, 4.261, 15.348], [6.421, 4.116, 20.981], [6.392, 9.231, 14.015], [10.232, 7.617, 22.511], [4.988, 4.115, 22.509], [2.543, 7.617, 22.459], [1.725, 9.408, 16.832], [9.588, 6.281, 17.553], [9.08, 9.364, 22.079], [2.577, 5.868, 20.503], [0.05, 2.367, 20.69], [5.296, 9.367, 20.691], [1.373, 4.154, 18.869], [9.082, 2.366, 22.08], [5.195, 0.798, 16.823], [0.25, 0.426, 17.123], [4.983, 0.616, 22.511], [2.608, 2.408, 18.359], [7.79, 0.617, 22.444], [10.23, 0.615, 22.508], [0.416, 7.628, 16.737], [7.35, 8.124, 16.262], [7.793, 4.118, 22.457], [6.932, 7.61, 18.752], [6.413, 0.616, 20.979], [7.824, 2.373, 20.496], [7.714, 9.462, 18.092], [0.053, 5.867, 20.695], [10.235, 4.114, 22.51], [1.362, 0.624, 18.854], [1.167, 0.616, 20.986], [9.082, 5.863, 22.082], [9.608, 9.13, 17.429], [4.117, 5.679, 16.779], [6.416, 7.616, 20.978], [1.521, 7.621, 18.825], [2.739, 5.84, 18.385], [3.819, 0.719, 18.365], [10.337, 7.376, 14.973], [2.575, 2.362, 20.504], [7.918, 5.73, 18.379], [5.298, 2.367, 20.69], [7.78, 2.341, 18.404], [9.099, 0.919, 18.122], [5.794, 5.962, 10.252], [9.614, 7.81, 13.306], [10.347, 0.919, 15.082], [9.032, 3.902, 18.239], [2.41, 1.722, 14.895], [7.354, 3.751, 12.744], [6.022, 7.785, 12.074], [9.086, 5.941, 14.802], [6.486, 2.475, 16.854], [8.61, 7.968, 9.777], [9.379, 3.605, 13.712], [10.084, 5.672, 11.988]]}, "structure_after_r2SCAN": {"cell_angstrom": [10.5, 10.5, 28.0], "elements": "O O O O O O O O Si O Si O O O Si O Si O O Si O Si O O Si Si Si O O O Si O O O Si O Si O O O Si O O O O O O O O Si Si Si Si O Si O O O O Si O O Si O Si O Si O O O Si Si Hf O O Hf Hf O O O O Hf O O O O O Hf O Hf O O O O Hf O O Hf O Hf O Hf O O O O O O Hf O O O O Hf Hf Hf O Hf O O Hf O O O Hf O Hf O O O Hf Hf O O Hf O Hf O O O Hf O Hf O Li Li O O Na O Li Li O Na Li Li", "tags": "001010101101101100101000000111100101010101101000101000101111001110101011212122221212212111121121211212122211222212112122112122122122112111121211111111111111", "positions_angstrom": [[5.346, 7.885, 5.808], [6.791, 5.822, 6.209], [5.818, 0.242, 10.193], [0.037, 2.566, 7.024], [8.454, 5.963, 12.854], [3.437, 4.273, 8.443], [5.823, 5.928, 12.113], [1.665, 0.792, 6.056], [3.397, 9.119, 11.383], [5.535, 1.696, 12.31], [1.586, 2.216, 6.818], [7.47, 5.073, 10.39], [10.064, 7.482, 11.355], [2.336, 8.826, 7.554], [7.34, 0.668, 9.838], [0.461, 9.662, 10.02], [7.77, 0.373, 6.656], [4.191, 5.452, 6.184], [7.51, 2.063, 10.674], [1.474, 7.513, 8.031], [4.31, -0.078, 14.813], [8.383, 5.905, 6.478], [7.542, 0.557, 8.252], [5.347, 9.317, 8.004], [9.937, 8.491, 6.268], [5.214, 8.133, 9.119], [2.143, 9.734, 6.193], [1.804, 3.409, 10.301], [4.331, 8.698, 12.596], [3.877, 8.434, 9.998], [10.062, 0.29, 10.753], [5.153, 6.782, 8.203], [8.458, 3.424, 8.343], [4.426, 7.696, 15.01], [2.932, 2.97, 9.258], [3.448, 0.253, 11.301], [5.375, 6.476, 6.606], [8.743, 9.371, 14.005], [8.534, 5.994, 8.103], [1.952, 8.59, 11.805], [9.028, 3.075, 6.845], [8.138, 1.358, 13.237], [9.998, 4.577, 9.887], [8.937, 9.77, 6.357], [-0.054, 3.61, 12.214], [9.098, 7.178, 5.731], [3.725, 9.862, 5.752], [1.899, 6.135, 7.251], [8.525, 10.246, 10.458], [8.52, 4.809, 9.213], [7.434, 9.124, 14.954], [2.922, 4.879, 7.012], [5.168, 9.394, 6.376], [10.449, 7.977, 7.722], [9.381, 0.343, 13.68], [0.84, 8.941, 5.489], [6.402, 7.874, 10.121], [10.291, 1.786, 10.19], [10.309, 0.213, 12.348], [4.719, 9.001, 14.152], [6.382, 10.398, 5.943], [2.355, 1.893, 8.204], [0.81, 8.203, 10.739], [4.227, 2.396, 10.049], [7.105, 2.174, 12.268], [8.192, 1.866, 6.148], [4.734, 1.176, 10.98], [2.261, 3.598, 6.22], [1.511, 7.259, 9.598], [8.988, 4.465, 5.993], [0.227, 3.309, 10.706], [7.237, 5.247, 12.139], [3.765, 2.14, 21.825], [7.17, -0.161, 15.999], [2.476, 3.893, 22.195], [5.324, 7.113, 16.692], [1.099, 3.892, 20.726], [-0.023, 9.142, 20.429], [7.757, 5.635, 20.235], [7.751, 9.137, 20.234], [1.06, 2.176, 16.697], [3.761, 9.14, 21.826], [3.828, 3.826, 18.486], [5.23, 5.641, 20.428], [4.915, 7.39, 22.246], [6.497, 3.878, 18.64], [2.503, 9.14, 20.243], [5.156, 3.857, 17.007], [3.971, 7.253, 18.286], [0.059, 4.108, 16.783], [3.869, 2.306, 16.378], [7.721, 7.389, 22.187], [6.52, 0.395, 18.539], [5.039, 9.126, 17.184], [1.098, 7.393, 20.727], [6.591, 5.388, 16.592], [2.47, 0.39, 22.197], [2.984, 9.058, 18.183], [1.45, 5.602, 16.534], [3.767, 5.64, 21.823], [9.636, 4.081, 15.156], [6.35, 3.892, 20.72], [6.329, 9.025, 13.787], [10.162, 7.393, 22.25], [4.917, 3.891, 22.248], [2.473, 7.393, 22.199], [1.669, 9.201, 16.591], [9.531, 6.067, 17.306], [9.01, 9.14, 21.818], [2.507, 5.644, 20.242], [-0.021, 2.142, 20.429], [5.226, 9.142, 20.43], [1.318, 3.94, 18.618], [9.012, 2.141, 21.819], [5.152, 0.594, 16.622], [0.189, 0.202, 16.927], [4.913, 0.391, 22.25], [2.561, 2.195, 18.112], [7.72, 0.393, 22.183], [10.16, 0.391, 22.247], [0.377, 7.418, 16.521], [7.309, 7.9, 15.994], [7.723, 3.893, 22.196], [6.865, 7.383, 18.485], [6.343, 0.392, 20.718], [7.754, 2.149, 20.235], [7.662, 9.247, 17.868], [-0.018, 5.643, 20.434], [10.164, 3.89, 22.249], [1.31, 0.402, 18.61], [1.096, 0.392, 20.725], [9.011, 5.639, 21.821], [9.543, 8.912, 17.179], [4.07, 5.47, 16.538], [6.346, 7.392, 20.717], [1.461, 7.403, 18.564], [2.694, 5.621, 18.132], [3.763, 0.498, 18.138], [10.316, 7.213, 14.75], [2.505, 2.138, 20.243], [7.863, 5.503, 18.122], [5.227, 2.142, 20.43], [7.725, 2.126, 18.155], [9.029, 0.68, 17.913], [5.745, 5.942, 10.268], [9.504, 7.686, 13.18], [10.274, 0.74, 14.93], [8.969, 3.682, 17.992], [2.339, 1.562, 14.693], [7.264, 3.696, 12.709], [6.047, 7.783, 12.083], [9.04, 5.799, 14.715], [6.446, 2.262, 16.594], [8.552, 7.964, 9.739], [9.254, 3.443, 13.568], [10.111, 5.595, 11.973]]}, "run_times": ["melt and quench of 2 cells with the learned potential PET-MAD, 64 runs (156 atoms): 2,222 to 4,991 s each on 4 vCPUs (AMD EPYC, Intel Xeon).", "r²SCAN relaxation, 127 runs (156 atoms): 95 to 758 s each on 16 vCPUs (AMD EPYC, Intel Xeon).", "HSE06 single point, 4 runs (156 atoms): 324 to 595 s each on 16 vCPUs (AMD EPYC, Intel Xeon)."]}